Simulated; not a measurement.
{"formula": "CdFe3(CO3)4", "space_group": "P1", "property": "effective masses", "method": {"name": "r²SCAN+U without spin–orbit coupling or phonons, as the bare bands' conductivity masses, averaged over each edge's carriers at 300 K", "program": "The DFT code and BoltzTraP2 26.3.1"}, "notes": ["A carrier's mass is the harmonic mean over directions.", "The distance to the next band is the least at one k-point, among the states within 0.1 eV of the edge.", "A density-of-states mass is that of one band with both spins which would hold as many carriers.", "The moments are held in their order, which a real crystal may have lost at 300 K. Another order, even of nearly the same energy, can halve or double a heavy mass.", "Values are capped at 50 mₑ. A heavier mass is only rough, and the interpolation's noise can make it far too light.", "These masses can depend strongly on the U, and with the same U two codes differed by a quarter in one of our tests. Real carriers in such a crystal may hop as small polarons, which are left out.", "Coordinates of k are in the reciprocal axes of the conventional cell.", "The remaining notes are on the crystal's structure and ground state.", "In our tests on oxides, the gap in r²SCAN with a U missed measured ones by 0.5 eV on average, and was about as often too wide as too narrow.", "r²SCAN+U can choose the wrong magnetic order, or give one to a crystal that really has none.", "With a U, an order of the d orbitals can distort a crystal far more than it really does."], "caution": "Some of these results are doubtful; see the notes after them.", "values": {"electron_mass_mₑ": 0.9, "electron_masses_by_direction_mₑ": {"at 12° from [11−1]": 0.68, "at 6° from [1−10]": 0.71, "at 3° from [111]": 2.1}, "electron_density_of_states_mass_mₑ": 0.95, "effective_density_of_conduction_states_at_300_K_per_cm3": 2.3e+19, "conduction_bottom_at": "Γ", "distance_to_the_next_conduction_band_of_its_spin_eV": 0.63, "distance_to_the_conduction_bottom_of_the_other_spin_eV": 0.0, "hole_mass_mₑ": "over 50", "hole_masses_by_direction_mₑ": {"at 3° from b": 42, "at 8° from [10−1]": "over 50", "at 23° from [101]": "over 50"}, "hole_density_of_states_mass_mₑ": 19, "effective_density_of_valence_states_at_300_K_per_cm3": 2.1e+21, "valence_top_at": "zone-boundary point k = (0, 0.5, −0.5)", "distance_to_the_next_valence_band_of_its_spin_eV": 0.01, "distance_to_the_valence_top_of_the_other_spin_eV": 0.08}, "structure": {"cell": {"a": 6.066, "b": 6.16, "c": 6.176, "alpha": 103.11, "beta": 102.95, "gamma": 102.38}, "sites": [["Cd", "1a", 0, 0, 0], ["Fe", "1a", 0.4635, 0.0012, 0.5375], ["Fe", "1a", 0.5348, 0.4597, 0.9958], ["Fe", "1a", 0.999, 0.5327, 0.4662], ["C", "1a", 0.0364, 0.4976, 0.9621], ["C", "1a", 0.4997, 0.499, 0.5004], ["C", "1a", 0.5006, 0.9611, 0.0371], ["C", "1a", 0.9628, 0.0372, 0.5006], ["O", "1a", 0.0277, 0.6249, 0.8241], ["O", "1a", 0.098, 0.904, 0.5018], ["O", "1a", 0.1817, 0.3724, 0.9741], ["O", "1a", 0.3596, 0.6287, 0.4968], ["O", "1a", 0.3727, 0.9723, 0.1774], ["O", "1a", 0.4994, 0.0938, 0.9045], ["O", "1a", 0.4993, 0.3643, 0.6311], ["O", "1a", 0.6293, 0.8203, 0.0264], ["O", "1a", 0.6396, 0.505, 0.3726], ["O", "1a", 0.821, 0.0292, 0.6279], ["O", "1a", 0.8988, 0.493, 0.0916], ["O", "1a", 0.9707, 0.1756, 0.3735]], "relaxed_in": "r²SCAN+U (U = 2.5 eV on Fe)", "starting_structure": "a calculated one from the Alexandria database"}, "ground_state": {"method": "r²SCAN+U", "program": "dft", "energy_above_hull_meV_per_atom": 26, "magnetic_order": "ferrimagnetic"}, "notes_on_the_results": {"notes": ["Holes, whose edge lies at the zone-boundary point k = (0, 0.5, −0.5): 41.5 mₑ at 3° from b, 130 at 8° from [10−1] and 220 at 23° from [101], with a harmonic mean of 82. Their density-of-states mass, that of one band with both spins which would hold as many carriers as all their valleys do, is 19.4 mₑ. At the edge's own wavevector, the next band of its spin lies 0.09 eV lower. Among the states within 0.1 eV of the edge, that vertical distance falls to about 0.01 eV. The other spin's edge lies about 0.08 eV lower.", "The remaining notes are on the crystal's structure and ground state.", "The crystal's structure is within 0.1 Å of space group C2.", "The crystal's relaxation began in space group R32 with 20 atoms in the primitive cell, and didn't keep that symmetry."], "on_the_method": {"known_error": "We have no test on magnets or on bands as narrow as its holes', whose masses depend strongly on the functional and the U, and whose real carriers often hop as small polarons."}}, "run_times": {"this_property": ["r²SCAN+U single point with band energies, 6 runs (20 atoms, 6×6×6 k-mesh, spin-polarised): from 80 s (bands at 1 k-point) to 2.9 min (bands at 320 k-points) on 16 vCPUs (Intel Xeon), summing to 11 min.", "BoltzTraP2, band interpolation and Boltzmann transport (20 atoms, 5 bands, 586 irreducible k-points): 11 s on 4 vCPUs (AMD EPYC).", "Together these used 3.0 vCPU-hours."]}}